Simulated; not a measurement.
{"formula": "SrLa2Pt", "space_group": "R-3m", "property": "plasma frequency and Fermi velocity", "method": {"name": "r²SCAN", "program": "The DFT code and BoltzTraP2 26.3.1", "known_error": "In our tests on 28 metals, its plasma frequencies missed the measured ones by 13% in the median and were mostly too high, most of all in the magnets Fe and FeSn, at 1.7 and 2.6 times the measured."}, "notes": ["BoltzTraP2 interpolated the bands from 438 irreducible k-points. The sums over the Fermi surface are at 300 K, without spin–orbit coupling. The plasma frequency is Drude's, unscreened. All electrons are taken to have one mean free path λ, which isn't calculated. Correlations that make electrons heavier are left out.", "These are the figures of the magnetic order that is given, and can change much with that order."], "caution": "The crystal's structure or ground state is in some doubt; see the notes after the results.", "structure": {"cell": {"a": 4.266, "c": 31.215}, "sites": [["Sr", "3a", 0, 0, 0], ["La", "6c", 0, 0, 0.2177], ["Pt", "3b", 0, 0, 0.5]], "relaxed_in": "r²SCAN", "starting_structure": "a calculated one from the Alexandria database"}, "values": {"plasma_frequency_eV": 2.38, "rms_fermi_velocity_1e5_m_per_s": 2.82, "resistivity_times_mean_free_path_1e-16_ohm_m2": 26.6, "lowest_plasma_frequency_eV": 2.31, "highest_plasma_frequency_eV": 2.52, "resistivity_times_mean_free_path_along_best_axis_1e-16_ohm_m2": 23.6, "resistivity_times_mean_free_path_along_worst_axis_1e-16_ohm_m2": 28.5, "spin_polarisation_of_current_percent": 0}, "ground_state": {"method": "r²SCAN", "program": "dft", "energy_above_hull_meV_per_atom": 87, "magnetic_order": "ferromagnetic", "kind_of_order_is_decided_in_this_method": false}, "notes_on_the_results": {"notes": ["The plasma frequency is 2.31 eV in the ab plane and 2.52 along c, with a root mean square of 2.38.", "The resistivity times λ is 28.5 × 10⁻¹⁶ Ω m² in the ab plane and 23.6 along c, with a harmonic mean of 26.6.", "The mean plasma frequency is 1.68 eV for the majority spin and 1.69 eV for the minority spin, which add in squares. In these sums the two spins have 0.70 and 0.42 states per eV and atom, with root-mean-square velocities of 2.51 and 3.25 × 10⁵ m/s. With one relaxation time, the current's spin polarisation is 0%.", "The remaining notes are on the crystal's structure and ground state.", "The magnetic order is undecided, since a rougher run with opposed spins, which are slight within the atomic spheres, ended near or below parallel spins and wasn't followed up. DFT often gives a metal weak moments that the real one lacks, so this one's may not be real."]}, "run_times": {"this_property": ["r²SCAN single point with band energies, 5 runs (4 atoms, 1,728 k-points, spin-polarised): from 54 s (bands at 165 k-points) to 83 s (bands at 66 k-points) on 16 vCPUs (Intel Xeon), summing to 5.8 min.", "BoltzTraP2, band interpolation and Boltzmann transport, 3 runs (4 atoms): from 3 s (9 bands, 66 irreducible k-points) to 4 s (10 bands, 438 irreducible k-points) on 4 vCPUs (AMD EPYC), summing to 10 s.", "Together these used 94 vCPU-minutes."]}}